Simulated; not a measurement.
{"formula": "ZnAs2", "space_group": "P2_1/c", "property": "point defect", "of": {"defect": "Se on As's site", "site": ["As", "4e", 0.067, 0.7442, 0.8924]}, "method": {"name": "r²SCAN supercell at one k-point, searched from several starting structures in PBEsol, corrected for its size, and set against HSE06's band edges", "program": "VASP 6.6.1, with our DFT code for the band edges and the permittivity, and pydefect 0.10.1 for the correction", "known_error": "Twenty donors' levels were 0.15 eV from measured ones on average, but the seven deeper than 0.1 eV were 0.4 off and the worst 1.4; formation energies were 0.5 eV off for Schottky and Frenkel pairs, nearly all in halides, and a like calculation of neutral oxygen vacancies was 0.8 eV off."}, "notes": ["Only the nearest neighbours are listed, so longer bonds may be left out."], "structure": {"cell": {"a": 9.274, "b": 7.69, "c": 8.015, "beta": 102.48}, "sites": [["Zn", "4e", 0.0817, 0.2493, 0.3946], ["Zn", "4e", 0.3888, 0.6002, 0.2232], ["As", "4e", 0.067, 0.7442, 0.8924], ["As", "4e", 0.2377, 0.5127, 0.4329], ["As", "4e", 0.2434, 0.5082, 0.9364], ["As", "4e", 0.3852, 0.5759, 0.7194]], "relaxed_in": "r²SCAN", "starting_structure": "a measured one from the Crystallography Open Database"}, "values": {"host_band_gap_eV": 0.91, "stable_charges": [1, -1], "transition_levels": [{"charges": "+1/-1", "above_valence_band_eV": 0.73, "below_conduction_band_eV": 0.19}], "formation_energy_with_fermi_level_at_valence_band_top_eV": {"+1": 0.88, "-1": 2.33}, "formation_energy_with_fermi_level_in_mid_gap_eV": 1.33, "growth_for_these_energies": {"favours_the_defect": "most", "chemical_potentials_from_elements_at_0_K_eV": {"Se": -1.03, "As": 0.0}, "in_equilibrium_with": ["elemental As", "solid ZnSe from the Materials Project"]}}, "ground_state": {"method": "r²SCAN", "program": "our DFT code", "energy_above_hull_meV_per_atom": 0, "magnetic_order": "none"}, "notes_on_the_results": {"notes": ["Charges from +1 to −1 were calculated, in a supercell of 48 atoms whose images lie 10.9 Å apart. There, at one mean-value k-point, away from Γ, VASP relaxed twelve defect structures with PBEsol, and then, with r²SCAN, the best at each charge that the defect held. A relaxation stops, often at its first step in the second functional, once it is predicted to gain under 4 meV more in the first or 8 meV in the second, and that gain is counted. One that runs out of steps may have up to 50 meV left. The size correction (after Kumagai and Oba) uses a static permittivity of 11.2 to 12.5 by axis, from our DFT code's perturbation theory with r²SCAN. That functional gives this crystal a direct gap of only 0.52 eV, so the permittivity is a rough one, from a coarse k-mesh that avoids the points of high symmetry. Of three sites it is on the one that is lowest at a charge of +1, by 0.07 and 0.09 eV in PBEsol. Its other charges were started only there, and on another site its levels may differ. Of the four sites that As has, only three were calculated.", "Aligned by the mean electrostatic potential, HSE06's valence-band top lies 0.19 eV below r²SCAN's, and its conduction-band bottom 0.22 eV above r²SCAN's, whose gap is 0.51 eV with the supercell's settings. Unless it is said below, a deep level stays put while those edges move, so its depth changes by that edge's shift.", "The level (+1/−1) takes more than one electron at once (negative U), and there the charge 0 lies 0.17 eV higher by a hydrogen-like estimate.", "At a charge of +1, it has 2 As at 2.46 Å and 2 Zn at 2.52 Å, where As had 2 Zn at 2.41 Å and 2 As at 2.42 Å. At a charge of −1, it has 2 Zn at 2.42 Å and 1 As at 2.42 Å, where As had 2 Zn at 2.41 Å and 2 As at 2.42 Å, and one As atom has moved 1.2 Å away from the defect's site.", "The remaining notes are on the crystal's structure and ground state.", "At its size, the gap in r²SCAN is typically 20 to 40% too narrow, by our tests, and can be under half the real one."]}, "run_times": {"this_property": ["Our DFT code, r²SCAN single point (24 atoms, 3×3×3 k-mesh): 22 s on 4 vCPUs (AMD EPYC).", "Our DFT code, HSE06 single point with band energies (24 atoms, 30 k-points, bands at 2 k-points): 3.9 min on 32 vCPUs (AMD EPYC).", "Our DFT code, r²SCAN single point with band energies (24 atoms, 36 k-points, bands at 4 k-points): 10 s on 16 vCPUs (AMD EPYC).", "Our DFT code, r²SCAN DFPT permittivity and Born charges with their ground state (24 atoms, 18 k-points): 9.9 min on 16 vCPUs (AMD EPYC).", "Our DFT code, r²SCAN DFPT Γ-point phonons with their ground state (24 atoms, 18 k-points): 60 min on 16 vCPUs (AMD EPYC).", "pydefect, finite-size charge corrections, 11 runs: 2 to 3 s each on 4 vCPUs (AMD EPYC), summing to 27 s.", "Its runs, timed or not, include those on the perfect crystal, and any on an element, but not those behind its hull of competing phases."]}}